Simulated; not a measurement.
{"formula": "ZnO", "space_group": "P6_3mc", "property": "point defect", "of": {"defect": "interstitial Na"}, "method": {"name": "HSE06 supercell at one k-point, with the atoms relaxed from where r²SCAN left them after a search in PBEsol, and corrected for its size, with r²SCAN's changes of energy in a larger supercell of 140 atoms", "program": "VASP 6.6.1, with our DFT code for the band gap and the permittivities, and pydefect 0.10.1 for the correction", "known_error": "This sort of defect wasn't checked systematically, but donors' levels deeper than 0.1 eV were 0.3 eV from measured ones on average, and anion vacancies' 0.5 eV; those tests had no larger supercell and no relaxation in the hybrid. This method failed a later check on impurities of many sorts, though it would have passed without the cases in Ge. It missed 11 of 52 measured levels, and we allowed at most a fifth. With each missed one put at a band edge, it was off by 17% of the gap on average, and a guess of mid-gap by 24%. That leaves out 54 more, which it hadn't settled or hadn't been run for. Of the 33 in hosts other than Ge it missed 2, and was off by 9%, against that guess's 24%."}, "notes": ["Charges from +1 to −1 were calculated, in a supercell of 72 atoms whose images lie 9.7 Å apart. There, at one mean-value k-point, away from Γ, VASP relaxed six defect structures with PBEsol, and then, with r²SCAN, the best at each charge that the defect held. A relaxation stops, often at its first step in the second functional, once it is predicted to gain under 4 meV more in the first or 8 meV in the second, and that gain is counted. One that runs out of steps may have up to 50 meV left. The size correction (after Kumagai and Oba) uses a static permittivity of 8.8 to 9.7 by axis.", "Only its likeliest places were calculated, so a lower one may have been missed. Only the nearest neighbours are listed, so longer bonds may be left out.", "The remaining notes are on the crystal's structure and ground state.", "The gap of an oxide of Zn, Cd, In or tetravalent Sn in r²SCAN is often half the real one."], "caution": "Some of these results are doubtful; see the notes after them.", "structure": {"cell": {"a": 3.235, "c": 5.212}, "sites": [["Zn", "2b", "1/3", "2/3", 0], ["O", "2b", "1/3", "2/3", 0.3795]], "relaxed_in": "r²SCAN", "starting_structure": "a measured one from the Crystallography Open Database"}, "values": {"host_band_gap_eV": 2.53, "stable_charges": [1, 0], "transition_levels": [{"charges": "+1/0", "above_valence_band_eV": 2.49, "below_conduction_band_eV": 0.03, "kind": "shallow donor"}]}, "ground_state": {"method": "r²SCAN", "program": "our DFT code", "energy_above_hull_meV_per_atom": 0, "magnetic_order": "none"}, "notes_on_the_results": {"notes": ["VASP then relaxed the perfect cell and two of the defect's structures in HSE06, on the same lattice. The perfect cell's atoms hardly moved. The valence-band top is the perfect cell's highest level, moved by r²SCAN's step from its k-point to the true top, and the gap of 2.5 eV is HSE06's by our DFT code.", "With r²SCAN, VASP also relaxed the states that are stable or nearly so in a larger supercell, of 140 atoms whose images lie 12.4 Å apart, and corrected them likewise. That changed their energies by −0.10 eV at +1. HSE06 wasn't run in that cell, and its energies at those charges are given the same changes.", "As the Fermi level rises through the gap, the defect's charge goes from +1 to 0. (+1/0) is shallow: no deeper state of its electron was found, and a hydrogen-like model with a calculated band mass of 0.2 free-electron masses binds it by roughly 0.034 eV. No negative state was found to be stable in the gap.", "Counting from the valence-band top, the study from r²SCAN's energies, in the same gap, has (+1/0) shallow, about 0.034 eV from the conduction-band bottom by a hydrogen-like model.", "At a charge of +1, it has 6 O at 2.14 to 2.36 Å and 3 Zn at 2.32 Å.", "In HSE06 some of the charge is in a band at a charge of 0, so that state is left out.", "The defect's own relaxation in HSE06 gained 0.01 eV at +1.", "These further numbers aren't settled. A state at a charge of 0 isn't counted, since some of the charge is in a band. If it is counted, then by HSE06's own states, at +1 and 0, (+1/0) lies 0.57 eV inside the conduction band. The energy of so spread an electron depends on the cell. At its one k-point, the perfect crystal's lowest empty level lies 0.88 eV above the conduction-band bottom, and the electron gains up to 0.15 eV by exchange with itself.", "A shallow level's depth isn't the hybrid's own, since the model takes its mass and permittivity from the study in r²SCAN. HSE06 often makes so wide a gap too narrow, by a few tenths of an eV or, in the widest, by over 2 eV, so levels may lie further from one edge or both than is given, and one just inside the true gap may be missed.", "The functionals r²SCAN, HSE06 and DD-RSH-CAM agree that this defect can turn positive (a donor level), and that it is stable at a charge of +1 and 0. A level counts here however deep it is, and needn't dope the crystal. The one level that can be compared is (+1/0): r²SCAN, HSE06 and DD-RSH-CAM make it shallow by the same hydrogen-like model, and differ by 1% of the gap. These results aren't independent: each hybrid starts from r²SCAN's structures and spins and tries no other charge, and r²SCAN takes HSE06's band edges.", "Across a series of dopants between the atoms in this crystal, r²SCAN and HSE06 agree on the trend of the levels that both give as values. Among 7 dopants, 15 pairs of those levels have the same charges and lie at least 5% of the gap apart in some functional, and both put 15 of these pairs in the same order. That leaves out any level that one of them doesn't settle, on which they may agree less. On whether a dopant can turn positive, negative, both or neither anywhere in the gap, they agree for 7 of the 7 whose stable charges both give. DD-RSH-CAM has too few of those levels to be compared."]}, "run_times": {"this_property": ["Our DFT code, r²SCAN single point (4 atoms, 245 k-points): 4 s on 4 vCPUs (Intel Xeon Platinum 8488C).", "Our DFT code, HSE06 single point with band energies (4 atoms, 405 k-points, bands at 1 k-point): 16 s on 16 vCPUs (AMD EPYC).", "Our DFT code, r²SCAN single point with band energies (4 atoms, 486 k-points, bands at 4 k-points): 6 s on 4 vCPUs (Intel Xeon Platinum 8488C).", "Our DFT code, r²SCAN DFPT Γ-point phonons, permittivity and Born charges with their ground state (4 atoms, 600 k-points, further k-points of its own for the field's response): 44 s on 4 vCPUs (Intel Xeon).", "pydefect, finite-size charge corrections, 8 runs: 2 to 3 s each on 4 vCPUs, summing to 19 s.", "Its runs, timed or not, include those on the perfect crystal, and the semilocal search for the defect's structures."]}}